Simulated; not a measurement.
{"formula": "CaY2GaN", "space_group": "P4/mmm", "property": "plasma frequency and Fermi velocity", "method": {"name": "r²SCAN", "program": "The DFT code and BoltzTraP2 26.3.1", "known_error": "In our tests on 28 metals, its plasma frequencies missed the measured ones by 13% in the median and were mostly too high, most of all in the magnets Fe and FeSn, at 1.7 and 2.6 times the measured."}, "notes": ["BoltzTraP2 interpolated the bands from 2940 irreducible k-points. The sums over the Fermi surface are at 300 K, without spin–orbit coupling. The plasma frequency is Drude's, unscreened. All electrons are taken to have one mean free path λ, which isn't calculated. Correlations that make electrons heavier are left out."], "caution": "Some of these results are doubtful; see the notes after them.", "structure": {"cell": {"a": 4.767, "c": 4.74}, "sites": [["Ca", "1a", 0, 0, 0], ["Y", "2e", 0, 0.5, 0.5], ["Ga", "1c", 0.5, 0.5, 0], ["N", "1b", 0, 0, 0.5]], "relaxed_in": "r²SCAN", "starting_structure": "a calculated one from the Alexandria database"}, "values": {"plasma_frequency_eV": 0.96, "rms_fermi_velocity_1e5_m_per_s": 3.72, "resistivity_times_mean_free_path_1e-16_ohm_m2": 212, "lowest_plasma_frequency_eV": 0.89, "highest_plasma_frequency_eV": 1.1, "resistivity_times_mean_free_path_along_best_axis_1e-16_ohm_m2": 174, "resistivity_times_mean_free_path_along_worst_axis_1e-16_ohm_m2": 238}, "ground_state": {"method": "r²SCAN", "program": "dft", "energy_above_hull_meV_per_atom": 42, "magnetic_order": "none"}, "notes_on_the_results": {"notes": ["The plasma frequency is 0.89 eV in the ab plane and 1.10 along c, with a root mean square of 0.96. On their own k-mesh, these sums have 0.055 states per eV and atom at the Fermi level.", "The resistivity times λ is 238 × 10⁻¹⁶ Ω m² in the ab plane and 174 along c, with a harmonic mean of 212.", "In this method it has few carriers, whose number rests on a slight overlap of the bands, so these figures are only rough.", "The remaining notes are on the crystal's structure and ground state.", "The ground state's bands, in r²SCAN, touch or overlap only slightly, and that functional can close a real gap."]}, "run_times": {"this_property": ["r²SCAN single point with band energies, 6 runs (5 atoms, 384 k-points): from 10 s (bands at 80 k-points) to 17 s (bands at 320 k-points) on 4 vCPUs (AMD EPYC), summing to 84 s.", "r²SCAN single point with band energies, 3 runs (5 atoms, 384 k-points): from 7 s (bands at 448 k-points) to 20 s (bands at 2,940 k-points) on 16 vCPUs (AMD EPYC), summing to 38 s.", "BoltzTraP2, band interpolation and Boltzmann transport, 5 runs (5 atoms, 4 bands): from 2 s (80 irreducible k-points) to 65 s (2,940 irreducible k-points) on 4 vCPUs (AMD EPYC), summing to 81 s.", "Together these used 21 vCPU-minutes."]}}